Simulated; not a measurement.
{"material": "amorphous Nb₃₆Ti₃₆Ta₂₈ oxide", "nominal_atomic_percent": {"Nb": 10.84, "O": 69.88, "Ta": 8.43, "Ti": 10.84}, "how_its_cells_were_made": "The learned potential PET-MAD-S 1.6 cooled 6 melts of about 102 atoms (starting temperature 4000 to 4500 K) at 88 to 99 K/ps, with its pressure corrected to DFT's, to 45% of their starting temperature, and then to 300 K in a few ps. VASP, in r²SCAN+rVV10 without spin, then relaxed each glass's atoms and volume at 0 K. Springs kept the hot anions from pairing. So fast a quench leaves more disorder than a real glass has, and the composition may really crystallise or unmix.", "cell": "Number 2 of 6. One cell's values scatter about the glass's.", "atoms_in_the_cell": {"Nb": 11, "O": 72, "Ta": 9, "Ti": 11}, "structure": {"method": "A learned potential's quench, last relaxed in r²SCAN+rVV10 by our DFT code.", "cubic_cell_side_angstrom": 11.125, "positions_angstrom": {"Nb": [[2.55, 7.42, 7.22], [9.27, 0.43, 9.09], [5.05, 9.86, 6.99], [5.84, 6.09, 0.42], [7.4, 9.43, 4.79], [10.04, 0.89, 5.78], [7.88, 6.87, 6.52], [10.8, 6.12, 2.58], [6.19, 5.03, 3.49], [1.39, 6.65, 10.18], [6.78, 2.06, 6.99]], "O": [[10.65, 9.77, 1.6], [0.11, 3.91, 8.08], [8.97, 8.1, 11.03], [2.85, 8.0, 5.26], [1.64, 10.9, 8.89], [1.95, 10.75, 2.48], [6.1, 3.22, 8.32], [10.26, 4.77, 3.73], [3.39, 1.05, 10.42], [10.38, 10.34, 10.03], [2.54, 5.45, 10.94], [8.39, 10.85, 5.28], [1.3, 1.06, 0.56], [4.29, 8.07, 7.23], [6.62, 6.56, 2.28], [5.77, 4.42, 10.41], [10.72, 11.05, 4.21], [8.67, 2.16, 9.85], [0.79, 0.71, 6.25], [2.75, 9.37, 0.32], [6.24, 8.16, 0.33], [3.68, 4.81, 7.86], [10.34, 3.49, 0.58], [8.53, 1.26, 7.35], [4.96, 10.33, 0.29], [8.58, 4.51, 9.44], [10.87, 1.62, 9.27], [7.71, 6.04, 0.06], [9.4, 0.93, 1.8], [1.96, 3.19, 5.81], [6.03, 0.24, 7.94], [5.56, 10.06, 5.1], [10.29, 2.74, 6.08], [3.2, 1.22, 4.62], [0.51, 2.15, 2.73], [8.72, 7.14, 8.22], [6.03, 1.6, 10.46], [5.58, 1.55, 5.69], [6.42, 6.08, 4.91], [6.84, 8.64, 6.63], [1.13, 4.94, 1.93], [6.46, 5.82, 7.39], [2.94, 3.34, 1.46], [9.03, 5.45, 6.05], [7.52, 3.1, 1.06], [7.58, 3.32, 5.98], [2.47, 2.35, 8.07], [5.11, 4.77, 1.67], [7.77, 10.71, 9.9], [4.99, 3.47, 3.86], [10.7, 5.6, 10.08], [2.01, 5.78, 6.05], [1.25, 3.24, 10.32], [1.5, 6.03, 8.32], [9.22, 6.97, 2.21], [0.62, 7.21, 3.71], [6.69, 1.11, 3.14], [8.56, 7.92, 5.05], [0.49, 7.24, 0.75], [4.11, 7.01, 0.87], [3.56, 10.91, 6.84], [5.04, 9.46, 9.11], [7.76, 4.02, 3.46], [4.25, 0.94, 2.17], [10.11, 10.61, 7.5], [3.42, 5.85, 3.31], [5.18, 6.67, 9.69], [2.84, 7.79, 9.42], [9.11, 2.04, 4.22], [0.25, 8.22, 9.55], [1.22, 8.66, 7.16], [7.48, 9.16, 2.84]], "Ta": [[4.87, 1.63, 3.85], [10.3, 3.5, 9.77], [1.83, 4.14, 7.39], [0.17, 0.22, 2.48], [3.13, 0.04, 0.95], [4.33, 8.54, 10.69], [1.05, 3.08, 1.21], [5.34, 5.07, 8.59], [8.17, 2.05, 2.56]], "Ti": [[7.73, 7.95, 1.53], [1.81, 1.48, 9.66], [7.08, 3.02, 10.47], [3.21, 5.14, 1.6], [9.22, 3.88, 5.07], [2.43, 1.35, 6.27], [2.24, 6.64, 4.43], [5.98, 11.0, 9.87], [10.6, 8.79, 0.12], [8.99, 6.31, 9.84], [0.41, 9.75, 8.43]]}}, "density": {"method": "The volume that VASP's r²SCAN+rVV10 gave after the learned potential's quench.", "known_error": "It was 4% from the measured density (root mean square) in 45 oxide glasses and dense films.", "g_per_cm3": 5.22}, "thermal_conductivity": {"method": "Calculated by the harmonic theory of Allen and Feldman, in r²SCAN+rVV10 without spin, by our plane-wave PAW DFT code. That relaxed the cell's atoms again at its volume, to 0.003 eV/Å, and found its force constants by perturbation theory, at 500 eV and Γ. They were interpolated to 4×4×4 wavevectors, with the long-ranged forces of the Born charges. A mode's diffusivity sums its couplings to the others by the heat flux, and we gave that sum's delta function a Gaussian's standard deviation of 1.2 meV, which is four spacings of the lower half of the modes. The modes have Bose–Einstein statistics, and the structure is frozen at every temperature. Anharmonicity, the long free paths of sound waves, any electrons' heat and a film's interfaces are left out.", "known_error": "It usually reads low, and it failed its check on films. For about 55 bulk oxide glasses at room temperature, it gave a median 0.8 of the measured value, and 0.65 to 1.1 for eight in ten. About a quarter of those were measured as diffusivities, which we multiplied by our own heat capacities. For 19 oxide and nitride films the median was 0.8 too, but that range was 0.5 to 1.6, and it predicted the changes between one laboratory's films no better than assuming none. In–Zn and In–Ga–Zn oxides read 0.45 to 0.75, and no oxide of Hf or Zr could be checked. Other temperatures are nearly unchecked, and the cold values can be much lower still, as Si₃N₄'s was at 100 K.", "at_300_k_w_per_m_k": 0.784, "along_x_y_and_z_at_300_k_w_per_m_k": [0.782, 0.786, 0.785], "by_temperature_w_per_m_k": {"100 K": 0.387, "150 K": 0.536, "200 K": 0.645, "250 K": 0.725, "300 K": 0.784, "400 K": 0.862, "500 K": 0.907, "600 K": 0.935}}, "dielectric_response": {"method": "Perturbation theory in r²SCAN+rVV10 by our DFT code, on a shifted 2×2×2 mesh, with the ions' part from the harmonic modes at Γ. One soft mode can dominate that part in a cell.", "known_error": "These weren't themselves checked against measurements. In 356 oxide cells both constants were a median 2% above those of a method in VASP, whose static constant erred by about 25% against measured oxides. That one was 1.6 to 1.8 times too high for five of nine films with much La or Zr, and only 0.4 to 0.6 of the four highest measured constants, those of Nb₂O₅, SrTa₂O₆, LaLuO₃ and a bismuth borate.", "electronic_dielectric_constant": 4.74, "static_dielectric_constant": 23.3, "mean_born_charges_e": {"Nb": 6.27, "O": -2.53, "Ta": 6.14, "Ti": 5.24}}, "run_times": ["r²SCAN+rVV10 relaxation, perturbation theory with a field and Allen–Feldman sums in our DFT code (103 atoms): 612 s on 16 vCPUs (AMD EPYC)."]}